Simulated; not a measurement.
{"compound": "Cu2(C12H30N5Si2)2", "formula": "C24H60Cu2N10Si4", "g_per_mol": 728.2, "ligands_with_charges_guessed_from_their_bond_lengths": {"C12H30N5Si2": "CN(C)C(=N[Si](C)(C)C)N=C([N-][Si](C)(C)C)N(C)C, bound by 2 N to 2 metal atoms"}, "crystal": "The start is a measured structure (at 213 K, Meisu Zhou et al., 2008, doi:10.1021/ic702322n; COD 4304749). As it's used here, it's in C2/c and is made of molecules, with 2 C24H60Cu2N10Si4 in a primitive cell.", "method": "Plane-wave PAW DFT in VASP 6.6.1, at 520 eV, without spin–orbit coupling. rev-vdW-DF2 relaxed the crystal, with its cell and in its starting symmetry unless a mode at Γ proved clearly unstable, and the free molecule. r²SCAN-D4, r²SCAN+rVV10 and, in all but the dearest crystals, PBE0-D4 are single points on those structures. The compound is taken to stay this crystal and to evaporate whole: melting, other crystal forms, the loss of a ligand and decomposition weren't calculated, so a value doesn't show that it can be sublimed. Each molecule is in a cube that keeps it over 9 Å from its images, with a dipole correction. The crystal's k-mesh is 2×2×1 for its energies, in a primitive cell of 11.2×11.2×14.9 Å, and repeats over at least 10.5 Å for its relaxation. PBE0's exact exchange is cut off at 7 Å in both phases. No other size of molecule was tried in the vapour. Its vibrations weren't calculated, so it has no vapour pressure, and the crystal's stability is untested.", "known_errors": ["In a check against measurements, rev-vdW-DF2 met our marks for enthalpies and temperatures, but missed our mark for changes between like compounds. They're mostly halides, carbonyls, cyclopentadienyls and β-diketonates, with no amide or alkoxide. Some vibrations, single points and gases' shapes were redone after its first scores.", "On 69 measured crystals the enthalpy's mean error was 13% in rev-vdW-DF2, 13% in r²SCAN-D4, 19% in r²SCAN+rVV10 and 11% in PBE0-D4, with biases of +8%, +3%, +17% and +3%. Part of that is the measurements', as two of one compound differ by 13% on average, in the 39 that have several. In rev-vdW-DF2 the change between 92 like pairs was off by 14 kJ/mol (81% of its mean size), with the right sign in 40 of the 53 changes of 10 kJ/mol or more.", "On 29, the kelvins at which a measured pressure is reached were off by 8%, 12%, 8% and 12%, in that order of methods, and the pressures by a mean 1.0, 1.6, 1.0 and 1.7 powers of ten. For the 16 metal-organics, hypothetical packings included, log10 of the calculated pressure over the measured one averaged +1.2, +1.9, +0.1 and +2.4, and 9 M(acac)3's entropies of sublimation were 12 to 20% too high, which r²SCAN+rVV10's high enthalpies offset.", "Hypothetical packings were off by 24% in 25 enthalpies and 15% in 6 temperatures, in rev-vdW-DF2. The worst temperature, ZrBr4's, was off by -44%.", "A second DFT program, our DFT code, repeated 44 early crystals' static energies on the same structures. It differed by a mean 1.5% in r²SCAN+rVV10, but was always lower in rev-vdW-DF2: by 4 to 7% for compounds with carbon, and by up to 18% for halides.", "In small crystals, 680 eV (six tested) or finer grids (five) moved the static energies by 0.6% at most. Another 3 Å on the least vacuum and the mesh's least repeat (eleven) moved them by up to 0.3%, or 2% in SbI3. A larger cell for the vibrations moved six crystals' entropies by up to 1.6%, and their lowest optical modes by up to 7%, but in 39 whose first cell had forces of over 0.04 eV/Å it moved the entropy by up to 6%, and in 17 of those a low mode by 10 to 58%. ", "For a random 30 early molecules of over 35 atoms, a longer search of the gas's shapes, from another seed, gained at most 0.6 kJ/mol (0.3% of the static energy). "], "spin": {"net_unpaired_electrons": "0", "about": "No other spin of the crystal's own molecule was calculated. The monomer's spin was chosen separately."}, "sublimation": [{"change": "Cu2(C12H30N5Si2)2, crystal → Cu2(C12H30N5Si2)2, gas", "static_energy_kJ_per_mol": {"rev-vdW-DF2": 179.8, "r²SCAN-D4": 161.2, "r²SCAN+rVV10": 186.2, "PBE0-D4": 153.3, "range": "32.9 kJ/mol, 19% of their mean size"}, "enthalpy_at_298_K_kJ_per_mol_guessed_as_2RT_less": {"rev-vdW-DF2": 174.8, "r²SCAN-D4": 156.3, "r²SCAN+rVV10": 181.2, "PBE0-D4": 148.3, "range": "32.9 kJ/mol, 20% of their mean size"}}, {"change": "1/2 Cu2(C12H30N5Si2)2, crystal → CuC12H30N5Si2 (the monomer), gas", "static_energy_kJ_per_mol": {"rev-vdW-DF2": 222.9, "r²SCAN-D4": 222.2, "r²SCAN+rVV10": 236.8, "PBE0-D4": 216.3, "range": "20.5 kJ/mol, 9% of their mean size"}, "enthalpy_at_298_K_kJ_per_mol_guessed_as_2RT_less": {"rev-vdW-DF2": 218.0, "r²SCAN-D4": 217.3, "r²SCAN+rVV10": 231.8, "PBE0-D4": 211.3, "range": "20.5 kJ/mol, 9% of their mean size"}}], "parts_of_the_first_static_energy_kJ_per_mol": {"parting_the_rigid_molecules_in_rev-vdW-DF2": 188.3, "their_relaxing_in_the_gas_in_rev-vdW-DF2": -8.5, "the_D4_term_of_r²SCAN-D4": 117.3, "the_D4_term_of_PBE0-D4": 180.0}, "in_rev-vdW-DF2": {"mean_bonds_Å": {"measured": {"Cu–N": 1.889}, "relaxed_crystal": {"Cu–N": 1.872}, "gas": {"Cu–N": 1.869}}, "crystal": {"density_g_per_cm3": 1.306, "short_contacts_between_molecules_Å": {"N···H": 2.59, "H···H": 2.23, "C···H": 2.91}, "space_group": "C2/c", "hall_symbol": "-C 2yc", "cell_Å_and_degrees": [15.963, 15.574, 14.946, 90.0, 94.353, 90.0], "fractional_sites": "Cu 0.0676 0.2404 0.6542; Si 0.6647 0.6170 0.7815; Si 0.0775 0.2990 0.4631; N 0.1261 0.2270 0.9220; N 0.1065 0.3557 0.8388; N 0.9087 0.1866 0.4380; N 0.1252 0.2231 0.7666; N 0.0147 0.2479 0.5383; C 0.1163 0.2686 0.8416; C 0.9336 0.2221 0.5210; C 0.1109 0.4033 0.7556; C 0.1056 0.4078 0.9195; C 0.9647 0.1286 0.3948; C 0.3201 0.6695 0.4152; C 0.6763 0.5749 0.6645; C 0.7737 0.6149 0.8391; C 0.5946 0.5413 0.8400; C 0.1547 0.2252 0.4114; C 0.0125 0.3552 0.3704; C 0.1418 0.3838 0.5268; H 0.1742 0.3992 0.7306; H 0.0958 0.4710 0.7677; H 0.0655 0.3780 0.7025; H 0.0439 0.4392 0.9238; H 0.1538 0.4584 0.9179; H 0.1196 0.3685 0.9794; H 0.0263 0.1272 0.4321; H 0.9725 0.1479 0.3246; H 0.9386 0.0629 0.3935; H 0.3002 0.6081 0.4447; H 0.3094 0.6651 0.3414; H 0.7810 0.2212 0.4390; H 0.6165 0.5716 0.6226; H 0.7035 0.5097 0.6687; H 0.7193 0.6159 0.6290; H 0.8174 0.6553 0.8037; H 0.7979 0.5484 0.8399; H 0.7740 0.6372 0.9088; H 0.6091 0.5428 0.9133; H 0.6029 0.4747 0.8167; H 0.0279 0.0585 0.8265; H 0.6782 0.6755 0.4595; H 0.2096 0.2618 0.3917; H 0.1271 0.1924 0.3508; H 0.9716 0.3108 0.3298; H 0.0546 0.3866 0.3250; H 0.9719 0.4051 0.3967; H 0.1019 0.4342 0.5532; H 0.1809 0.3562 0.5835; H 0.1847 0.4148 0.4820"}, "gas": {"Cu2(C12H30N5Si2)2": {"search": "The learned potential OrbMol-v2 relaxed 40 shaken starts, with any groups turned, and no other isomer tried. DFT relaxed the shape that it has in the crystal's start, and the potential's lowest. They ended within 0.3 kJ/mol.", "ligand_atoms_at_bonding_distance": "Cu has 2 N (×2)", "dipole_D": 2.77, "structure_Å": "Cu -1.224 -1.341 0.339; Cu 1.405 1.159 -0.305; Si -2.017 0.889 2.247; Si -2.554 -3.888 -0.587; Si 3.770 2.666 0.810; Si -0.428 1.566 -2.697; N 0.718 1.207 2.841; N -0.689 -1.236 -2.836; N 1.478 -0.949 2.235; N -2.680 -2.265 -3.324; N 1.684 3.265 3.140; N 1.306 -1.846 -1.723; N -0.738 -0.260 1.784; N -1.889 -2.345 -1.091; N 2.149 2.085 1.139; N 0.592 0.406 -1.811; C 0.493 0.002 2.242; C -1.715 -1.935 -2.375; C 1.510 2.140 2.337; C 0.392 -0.890 -2.079; C 1.193 -2.330 1.875; C 2.770 -0.725 2.863; C -4.092 -2.140 -2.993; C -2.383 -2.054 -4.730; C 1.649 4.592 2.543; C 1.216 3.225 4.515; C 2.604 -1.483 -1.177; C 1.172 -3.233 -2.138; C -3.624 0.200 1.536; C -2.237 0.913 4.116; C -1.791 2.628 1.554; C -4.276 -3.755 0.175; C -2.578 -5.148 -1.990; C -1.452 -4.596 0.771; C 4.689 1.346 -0.176; C 3.812 4.220 -0.260; C 4.757 2.960 2.391; C 0.154 3.283 -2.175; C -0.110 1.444 -4.548; C -2.268 1.447 -2.300; H 0.546 -2.819 2.625; H 2.143 -2.878 1.808; H 0.681 -2.385 0.898; H 3.587 -0.879 2.138; H 2.910 -1.432 3.700; H 2.830 0.294 3.253; H -4.207 -1.975 -1.916; H -4.659 -3.041 -3.283; H -4.532 -1.274 -3.525; H -2.525 -0.998 -5.034; H -3.059 -2.683 -5.331; H -1.344 -2.331 -4.940; H 1.684 4.509 1.452; H 2.495 5.214 2.885; H 0.711 5.111 2.822; H 0.126 3.406 4.593; H 1.741 4.006 5.088; H 1.430 2.244 4.956; H 3.234 -0.976 -1.930; H 3.112 -2.398 -0.842; H 2.493 -0.802 -0.314; H 1.176 -3.903 -1.262; H 2.015 -3.514 -2.794; H 0.238 -3.376 -2.689; H -3.629 0.146 0.436; H -4.462 0.851 1.842; H -3.830 -0.811 1.923; H -2.489 -0.094 4.485; H -3.066 1.586 4.393; H -1.326 1.253 4.627; H -1.152 3.244 2.203; H -2.766 3.132 1.446; H -1.322 2.592 0.557; H -4.311 -2.945 0.921; H -4.524 -4.696 0.694; H -5.069 -3.567 -0.564; H -3.300 -4.904 -2.782; H -2.845 -6.138 -1.582; H -1.585 -5.241 -2.460; H -0.407 -4.705 0.439; H -1.459 -3.960 1.671; H -1.817 -5.595 1.065; H 4.714 0.380 0.353; H 5.732 1.665 -0.344; H 4.226 1.182 -1.162; H 3.151 4.110 -1.134; H 4.836 4.383 -0.637; H 3.511 5.132 0.277; H 4.389 3.810 2.982; H 5.810 3.161 2.128; H 4.743 2.070 3.041; H 0.009 3.488 -1.102; H -0.413 4.044 -2.738; H 1.223 3.429 -2.403; H 0.952 1.638 -4.768; H -0.705 2.200 -5.087; H -0.371 0.451 -4.939; H -2.770 0.693 -2.924; H -2.763 2.419 -2.463; H -2.422 1.167 -1.246"}, "CuC12H30N5Si2 (the monomer)": {"search": "The learned potential OrbMol-v2 relaxed 40 shaken starts, with its groups turned and its ligands swung about the metal. DFT relaxed the shape that it has in the crystal's start, and the potential's lowest. They ended within 0.3 kJ/mol.", "net_unpaired_electrons": 0, "ligand_atoms_at_bonding_distance": "Cu has 2 N", "dipole_D": 1.85, "structure_Å": "Cu 1.011 -0.492 -0.562; Si -1.161 -2.327 -2.010; Si 2.571 1.641 1.225; N -1.212 0.590 0.675; N -0.653 -1.346 -0.660; N -2.512 -1.289 0.795; N -0.497 2.753 0.880; N 1.131 1.113 0.394; C -1.390 -0.670 0.253; C -0.168 1.428 0.614; C -2.507 -2.714 1.077; C -3.459 -0.520 1.582; C 0.198 3.838 0.209; C -1.826 3.091 1.360; C -0.698 -4.140 -1.777; C -3.007 -2.153 -2.340; C -0.230 -1.707 -3.523; C 3.680 2.689 0.117; C 2.158 2.566 2.813; C 3.542 0.095 1.679; H -1.590 -3.165 0.685; H -3.378 -3.224 0.630; H -2.540 -2.881 2.170; H -3.114 -0.364 2.623; H -4.414 -1.068 1.609; H -3.615 0.462 1.121; H 1.033 3.436 -0.375; H 0.585 4.584 0.924; H -0.494 4.357 -0.482; H -2.571 3.131 0.542; H -1.780 4.082 1.839; H -2.158 2.347 2.092; H 0.357 -4.234 -1.473; H -0.819 -4.687 -2.727; H -1.314 -4.651 -1.021; H -3.632 -2.618 -1.564; H -3.259 -2.629 -3.302; H -3.289 -1.090 -2.409; H -0.459 -0.647 -3.719; H -0.495 -2.287 -4.422; H 0.860 -1.791 -3.378; H 3.829 2.196 -0.857; H 4.672 2.812 0.582; H 3.277 3.695 -0.071; H 1.708 3.553 2.634; H 3.076 2.718 3.405; H 1.456 1.983 3.430; H 2.950 -0.565 2.333; H 3.810 -0.482 0.778; H 4.477 0.349 2.206"}}}, "run_times": ["r²SCAN single point on a molecule, to choose its spin, in VASP (100 atoms): 103 s on 32 vCPUs (AMD EPYC).", "rev-vdW-DF2 relaxation of a crystal and its cell in VASP (200 atoms): 1,216 s on 16 vCPUs (AMD EPYC).", "single points on a crystal, up to r²SCAN+rVV10, in VASP (200 atoms): 1,018 s on 16 vCPUs (AMD EPYC).", "single points on a crystal, up to PBE0, in VASP (200 atoms): 11,494 s on 32 vCPUs (AMD EPYC).", "rev-vdW-DF2 single point on a molecule in its crystal's shape, in VASP (100 atoms): 299 s on 32 vCPUs (AMD EPYC).", "a search of a molecule's shapes, with the learned potential OrbMol-v2, 4 runs (50 to 100 atoms): 149 to 682 s each on 8 vCPUs (AMD EPYC, Intel Xeon).", "rev-vdW-DF2 relaxation of a molecule in VASP, 2 runs (100 atoms): 1,772 to 2,011 s each on 32 vCPUs (AMD EPYC).", "single points on a molecule, up to r²SCAN+rVV10, in VASP (100 atoms): 1,345 s on 32 vCPUs (AMD EPYC).", "single points on a molecule, up to PBE0, in VASP (100 atoms): 1,144 s on 32 vCPUs (AMD EPYC).", "r²SCAN single point on a molecule, to choose its spin, in VASP, 2 runs (50 atoms): 69 to 137 s each on 16 vCPUs (AMD EPYC).", "rev-vdW-DF2 relaxation of a molecule in VASP, 2 runs (50 atoms): 2,802 to 3,701 s each on 16 vCPUs (AMD EPYC, Intel Xeon).", "single points on a molecule, up to r²SCAN+rVV10, in VASP (50 atoms): 622 s on 16 vCPUs (AMD EPYC).", "single points on a molecule, up to PBE0, in VASP (50 atoms): 503 s on 16 vCPUs (AMD EPYC)."]}